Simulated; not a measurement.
{"formula": "K3Ti2TaO8", "space_group": "P-3m1", "property": "effective masses", "method": {"name": "r²SCAN without spin–orbit coupling or phonons, as the bare bands' conductivity masses, averaged over each edge's carriers at 300 K", "program": "The DFT code and BoltzTraP2 26.3.1", "known_error": "In our tests against HSE06 with spin–orbit coupling, r²SCAN's mean masses were 8% off for the electrons of 12 semiconductors and 13% off for the holes of nine, which were mostly too light."}, "notes": ["A carrier's mass is the harmonic mean over directions.", "The distance to the next band is the least at one k-point, among the states within 0.1 eV of the edge.", "Spin–orbit coupling on its heavy atoms can change the masses markedly.", "The remaining notes are on the crystal's structure and ground state.", "In a wide-gap oxide of Ti, V, Nb, Ta, Mo or W, the gap in r²SCAN is typically 0 to 15% below the measured edge of absorption, by our tests."], "structure": {"cell": {"a": 5.798, "c": 7.448}, "sites": [["K", "1a", 0, 0, 0], ["K", "2d", "1/3", "2/3", 0.3138], ["Ti", "2d", "1/3", "2/3", 0.7489], ["Ta", "1b", 0, 0, 0.5], ["O", "2d", "1/3", "2/3", 0.9759], ["O", "6i", 0.1608, 0.8392, 0.6557]], "relaxed_in": "r²SCAN", "starting_structure": "a calculated one from the Alexandria database"}, "values": {"electron_mass_mₑ": 1.3, "electron_masses_by_direction_mₑ": {"in the ab plane": 1.0, "along c": 3.1}, "electron_density_of_states_mass_mₑ": 2.1, "effective_density_of_conduction_states_at_300_K_per_cm3": 7.9e+19, "conduction_bottom_at": "Γ", "distance_to_the_next_conduction_band_eV": 0.0, "hole_mass_mₑ": 2.4, "hole_masses_by_direction_mₑ": {"in the ab plane": 2.4, "along c": 2.6}, "hole_density_of_states_mass_mₑ": 6.6, "effective_density_of_valence_states_at_300_K_per_cm3": 4.3e+20, "valence_top_at": "M", "distance_to_the_next_valence_band_eV": 0.08}, "ground_state": {"method": "r²SCAN", "program": "dft", "energy_above_hull_meV_per_atom": 52, "magnetic_order": "none"}, "notes_on_the_results": {"notes": ["Two bands meet at the conduction bottom, to within 5 meV."]}, "run_times": {"this_property": ["r²SCAN single point with band energies, 2 runs (14 atoms, 48 k-points): 8 s (bands at 1 k-point) and 14 s (bands at 38 k-points) on 4 vCPUs (Intel Xeon).", "r²SCAN single point with band energies, 4 runs (14 atoms, 48 k-points): from 9 s (bands at 233 k-points) to 24 s (bands at 257 k-points) on 16 vCPUs, summing to 57 s.", "BoltzTraP2, band interpolation and Boltzmann transport (14 atoms, 7 bands, 488 irreducible k-points): 5 s on 4 vCPUs (AMD EPYC).", "Together these used 17 vCPU-minutes."]}}